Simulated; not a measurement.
{"formula": "CaNi2Cu10", "space_group": "Fmmm", "property": "optical response and colour of a metal", "method": {"name": "r²SCAN", "program": "dft", "known_error": "In our tests on 21 metals, its reflectance near 633 nm missed the measured one by 4 percentage points in the median, but by 19 to 28 in copper, TiN and AuAl₂, and in an earlier test by 38 in VN."}, "notes": ["The spectrum is that of independent particles, without local fields or spin–orbit coupling. The free electrons' damping isn't calculated, but taken as 0.1 eV. The transitions between bands are smeared by 0.1 eV, and their lifetimes, which would smooth peaks and dips, are left out.", "A reflectance is a flat surface's at normal incidence, and the colour is that of its mirror reflection in daylight. They and ε are means over polarisations. The film is free-standing and has that mean ε, and the sunlight is AM1.5G. The sphere is far smaller than the wavelength, and a value for a range is a mean over photon energy.", "r²SCAN puts the filled d bands of Cu too high, so any transitions from them begin too low, in a true metal by some tenths of an eV.", "The lowest plasmon is taken as the first energy at which ε₁ rises through zero with an ε₂ under 2, or under 5 if that zero is sharp. The strongest peak of energy loss can lie far higher. Over 8 eV ε₁ often grazes zero, so the plasmon can be many eV wide, and another zero could have counted. Its energy hasn't been tested against measurement."], "values": {"unscreened_plasma_energy_of_free_electrons_eV": 4.8, "least_unscreened_plasma_energy_over_polarisations_eV": 4.69, "polarisation_of_plasmon_and_onset": "none, as they are those of the mean ε", "lowest_plasmon_eV": 8.23, "interband_onset_eV": null, "reflectance_percent": {"450 nm": 57, "550 nm": 62, "633 nm": 65, "650 nm": 66}, "permittivity_at_633_nm": {"ε1": -10, "ε2": 15}, "interband_ε2": {"0.5 eV": 89, "0.75 eV": 51, "1 eV": 35, "1.25 eV": 28, "1.5 eV": 21, "2 eV": 15, "3 eV": 10, "5 eV": 4.8}, "plasmonic_quality_−ε1/ε2_at_633_nm": 0.65, "colour_CIELAB": {"L*": 83, "a*": 1, "b*": 4, "C*": 4}, "sunlight_absorbed_by_an_opaque_piece_percent": 31, "daylight_through_a_10_nm_film_percent": 28, "width_of_hyperbolic_range_eV": 0.0, "absorption_of_a_small_sphere_in_water_um2_per_um3": {"400 to 700 nm": 20, "700 to 1350 nm": 4.3}, "mean_interband_ε2_from_800_to_2500_nm": 40}, "structure": {"cell": {"a": 4.753, "b": 11.766, "c": 11.836}, "sites": [["Ca", "4a", 0, 0, 0], ["Ni", "8d", 0.25, 0, 0.25], ["Cu", "8e", 0.25, 0.25, 0], ["Cu", "16m", 0, 0.1126, 0.3857], ["Cu", "16m", 0, 0.1754, 0.1789]], "relaxed_in": "r²SCAN", "starting_structure": "a calculated one from the Alexandria database"}, "ground_state": {"method": "r²SCAN", "program": "dft", "energy_above_hull_meV_per_atom": 26, "magnetic_order": "none"}, "notes_on_the_results": {"notes": ["The free electrons' plasma energy is 4.80 eV (4.8 along a, 4.9 along b and 4.7 along c). With the transitions between bands, the lowest plasmon lies at 8.23 eV, where the mean ε₁ rises through zero and ε₂, with the free electrons' part, is 1.7. By axis, the lowest plasmons are: none under 8 eV along a, 7.92 eV along b and none under 8 eV along c.", "The mean ε₂ of the transitions between bands is already over 1 at 0.3 eV, the lowest energy that is looked at, so no onset is given. A clear window, in which it stays under 1 just above the plasmon, is looked for only where the plasmon lies under 5 eV.", "At 633 nm, depending on the polarisation, it reflects 66% along a, 68% along b and 62% along c, a contrast of 7 points by the unrounded values.", "The absorption of a small sphere of it in water has no strong, clear peak between 0.5 and 5 eV, but rises to 104 μm² per μm³ by 5 eV. The sphere's plasmon needs ε₁ near −3.5 and a small ε₂.", "From 7.92 eV to 8 eV, the highest that is looked at, ε₁ is negative for one polarisation and positive for another. But to count as hyperbolic it has to be larger in size than ε₂ in both, and no such range is 0.05 eV wide. Within that stretch it comes nearest at 7.99 eV, where ε is −0.56 + 2.0i along a, 0.09 + 1.7i along b and −0.21 + 1.8i along c."]}, "run_times": {"this_property": ["r²SCAN single point with independent-particle optics (13 atoms, 360 k-points, 188 bands, k·p interpolation between the k-points): 3.3 min on 4 vCPUs (AMD EPYC)."]}}